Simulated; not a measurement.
{"material": "amorphous Zr₀.₇Al₀.₃O₁.₈₅ on monolayer WS₂", "family": "amorphous insulators on monolayer channels", "design": {"channel": "WS2", "host": "Zr", "guest": "Al", "share": 0.3, "nitrogen": 0}, "what": "one periodic stack of amorphous Zr₀.₇Al₀.₃O₁.₈₅ and monolayer WS₂, with two interfaces", "formula": "Al12W12Zr28H8O78S24", "method": "A stack is periodic, with one perfect trigonal prismatic sheet of 12 formula units between the two faces of a film of the insulator. The film was melted and quenched alone by the learned potential PET-MAD, with every mass set to 25 u, and four hydrogens on each face, which extra anions balance (two H₂O in an oxide). Restraints kept it within 21 Å, the anions apart, and each hydrogen on an anion near its face. That potential, with D3's dispersion, laid the sheet on the film and set the stack's height. Then r²SCAN+rVV10 relaxed its atoms for up to about eight steps at Γ, and r²SCAN at one other k-point lined up the sheet and the film's middle by the potentials at their atoms. The insulator's edges are medians over 6 cells of the glass alone, which PET-MAD quenched and r²SCAN relaxed. They are from PBE0 with 1/ε∞ of exact exchange, in one snapshot of PET-MAD's zero-point and 300 K vibrations. The sheet is cut from the 2H crystal, as r²SCAN+rVV10 relaxes that. Its edges are the free sheet's in HSE06, each moved as spin–orbit coupling moves r²SCAN's. The code is our DFT code, but for the crystal, the spin–orbit shifts and the glass's ε∞, which are VASP's.", "check_against_measurements": {"summary": "This method failed its check, against 20 barriers for holes by photoemission on MoS₂ and WS₂ of one or more layers. A change of insulator was 1.31 eV off (root mean square), where 0.5 was allowed and predicting no change gives 1.28. The values were 1.0 eV off, and the worst, one each of TiO₂ and ZnO, 2.5 eV. Three changes of channel on silica were 0.95 eV off, against 0.57. Six conduction edges by internal photoemission were from 0.4 eV too low to 1.4 eV too high. These figures are from before hydrogen was tethered to the anions in the melt. The channel's gap, which the barrier for electrons subtracts, is unchecked, as are the density, the permittivity and the bonds.", "properties": {}}, "caveats": ["The barriers rest on the dipoles of the film's faces, which the potential and the assumed amount of hydrogen set, and the standard errors leave that out. The potential feels no long-range field, and nothing keeps a film unpolarised. So a stack's barriers are for the film's middle, between faces whose own can differ by 2 eV. An insulator that is grown on a sheet may meet it quite differently, and its screening of the sheet's gap isn't included.", "A stack has a gap if r²SCAN gives it over 0.3 eV at its one k-point. The others are averaged in, and the mean is unsound if they are the majority.", "By our own rule, a cell is partly crystallised if its cations' strongest Bragg peak is over half a perfect crystal's. Glassy ones have 0.15 to 0.4 of it, and some lie between.", "The hybrid's gaps of these glasses can miss those of real films by about 2 eV either way. Silica's is 9.9 eV against a measured 8.9 (Afanas'ev and Stesmans, 2000).", "The quick quench leaves defects in some films, such as molecules of water, or silicon with under four anions."], "against_photoemission": "This very pair wasn't compared. In the check's ZrO₂ on monolayer WS₂, the barrier for holes is 0.57 eV below one group's measured value. This design may miss by another amount.", "this_stack": {"electron_barrier_ev": 0.987, "hole_barrier_ev": 2.953, "r2scan_gap_at_one_k_point_ev": 2.44}, "mean_of_all_stacks": {"electron_barrier_ev": 1.855, "hole_barrier_ev": 2.085, "percent_with_a_gap": 100.0}, "partly_crystallised": false, "strongest_bragg_peak_of_the_cations": 0.251, "closest_pair_across_without_hydrogen": {"atoms": "S–O", "angstrom": 2.93}, "hydrogens_on_no_anion": 0, "oxygens_with_two_or_more_hydrogens": 0, "quench_ps": 14.1, "structure_from_learned_potential": {"lattice_angstrom": [[10.97, 0.0, 0.0], [-5.485, 9.5, 0.0], [0.0, 0.0, 24.0]], "sites_fractional": [["W", 0.1319, 0.6465, 0.0662], ["S", 0.7985, 0.3141, 0.0002], ["S", 0.7992, 0.3131, 0.1305], ["W", 0.299, 0.98, 0.066], ["S", 0.9653, 0.647, 0.0008], ["S", 0.9651, 0.6477, 0.1309], ["W", 0.133, 0.1477, 0.0648], ["S", 0.7994, 0.8135, 0.0001], ["S", 0.7989, 0.8142, 0.1298], ["W", 0.2979, 0.4795, 0.0651], ["S", 0.9663, 0.1472, 0.9996], ["S", 0.9663, 0.1477, 0.1295], ["W", 0.4656, 0.8146, 0.065], ["S", 0.1326, 0.4812, 0.0002], ["S", 0.1322, 0.4796, 0.1307], ["W", 0.4663, 0.3141, 0.0655], ["S", 0.1331, 0.9802, 0.0003], ["S", 0.1322, 0.9817, 0.1304], ["W", 0.633, 0.6474, 0.0651], ["S", 0.3009, 0.3146, 0.9999], ["S", 0.2992, 0.314, 0.1302], ["W", 0.7996, 0.9805, 0.0648], ["S", 0.4655, 0.6472, 0.0005], ["S", 0.4645, 0.647, 0.1288], ["W", 0.6327, 0.1466, 0.0652], ["S", 0.2972, 0.8124, 0.0013], ["S", 0.3, 0.8142, 0.131], ["W", 0.799, 0.4799, 0.0659], ["S", 0.4652, 0.1463, 0.0007], ["S", 0.4664, 0.1475, 0.1305], ["W", 0.9658, 0.8142, 0.0655], ["S", 0.6333, 0.4809, 0.0013], ["S", 0.6322, 0.4813, 0.1309], ["W", 0.9657, 0.314, 0.065], ["S", 0.6324, 0.9799, 0.9996], ["S", 0.6335, 0.9802, 0.1301], ["O", 0.2757, 0.8565, 0.2895], ["O", 0.2126, 0.0933, 0.4023], ["Zr", 0.9084, 0.0274, 0.5653], ["O", 0.5913, 0.3249, 0.5576], ["O", 0.8585, 0.9855, 0.2346], ["Al", 0.5328, 0.4714, 0.8711], ["Al", 0.5618, 0.4368, 0.6017], ["O", 0.9293, 0.8671, 0.8669], ["Zr", 0.7258, 0.5577, 0.7366], ["Zr", 0.4013, 0.7412, 0.7254], ["Zr", 0.732, 0.878, 0.2957], ["O", 0.0796, 0.1744, 0.3068], ["Zr", 0.2669, 0.1484, 0.5744], ["O", 0.4119, 0.857, 0.7928], ["Zr", 0.3051, 0.4717, 0.5715], ["O", 0.2213, 0.9324, 0.7465], ["O", 0.5007, 0.1487, 0.3403], ["Zr", 0.7052, 0.0786, 0.6813], ["O", 0.1253, 0.7476, 0.4869], ["O", 0.9748, 0.3681, 0.377], ["O", 0.6631, 0.6808, 0.3412], ["O", 0.2629, 0.2478, 0.7303], ["O", 0.6828, 0.5399, 0.8181], ["O", 0.5614, 0.35, 0.7448], ["Zr", 0.9905, 0.4137, 0.6099], ["O", 0.3196, 0.4524, 0.3711], ["Zr", 0.9912, 0.4434, 0.7605], ["O", 0.44, 0.7257, 0.3491], ["O", 0.3459, 0.1461, 0.4911], ["Zr", 0.9944, 0.3322, 0.4633], ["O", 0.7979, 0.6263, 0.549], ["Zr", 0.0229, 0.0332, 0.368], ["O", 0.302, 0.9301, 0.5535], ["Zr", 0.0853, 0.2325, 0.6929], ["O", 0.4037, 0.5677, 0.7387], ["O", 0.7596, 0.7564, 0.7461], ["O", 0.6111, 0.637, 0.9002], ["O", 0.5889, 0.0219, 0.3954], ["O", 0.7224, 0.5966, 0.4458], ["Al", 0.3055, 0.4057, 0.7746], ["O", 0.4939, 0.3998, 0.2909], ["O", 0.0747, 0.0024, 0.5324], ["O", 0.8351, 0.367, 0.8119], ["Zr", 0.4548, 0.9226, 0.328], ["O", 0.4293, 0.5184, 0.4658], ["O", 0.9928, 0.4359, 0.2791], ["Zr", 0.6212, 0.2873, 0.8223], ["O", 0.8426, 0.382, 0.5546], ["O", 0.2514, 0.2986, 0.5239], ["O", 0.8145, 0.9839, 0.3787], ["O", 0.1222, 0.3597, 0.7675], ["O", 0.947, 0.7936, 0.6649], ["Al", 0.5627, 0.3323, 0.3376], ["O", 0.4141, 0.1154, 0.8075], ["O", 0.3476, 0.6716, 0.5563], ["O", 0.1712, 0.6351, 0.7432], ["O", 0.138, 0.8183, 0.8489], ["O", 0.7516, 0.4553, 0.3418], ["O", 0.6563, 0.1231, 0.8514], ["O", 0.3316, 0.0756, 0.6451], ["O", 0.3275, 0.923, 0.4281], ["Zr", 0.4873, 0.1297, 0.4272], ["Zr", 0.4568, 0.5529, 0.298], ["Zr", 0.7603, 0.4618, 0.4951], ["O", 0.0024, 0.6012, 0.6276], ["O", 0.4959, 0.3248, 0.4077], ["O", 0.5658, 0.3357, 0.8902], ["O", 0.1718, 0.4178, 0.6403], ["Al", 0.5421, 0.9382, 0.8461], ["Zr", 0.6947, 0.9719, 0.4465], ["O", 0.7956, 0.8912, 0.6197], ["Al", 0.9161, 0.4666, 0.3388], ["O", 0.9203, 0.3162, 0.6917], ["O", 0.3755, 0.4071, 0.8374], ["O", 0.2662, 0.478, 0.2654], ["Zr", 0.6284, 0.669, 0.5004], ["O", 0.6749, 0.257, 0.4677], ["O", 0.899, 0.0542, 0.7102], ["Zr", 0.1593, 0.942, 0.4685], ["O", 0.2361, 0.6172, 0.4374], ["Al", 0.3793, 0.9536, 0.6191], ["O", 0.5504, 0.9974, 0.5032], ["Al", 0.3912, 0.6209, 0.4125], ["Al", 0.2988, 0.9278, 0.8161], ["Al", 0.8673, 0.6472, 0.6164], ["O", 0.5245, 0.7696, 0.457], ["Zr", 0.347, 0.8043, 0.5011], ["Zr", 0.131, 0.365, 0.3238], ["Al", 0.8412, 0.875, 0.6891], ["O", 0.7011, 0.5266, 0.6501], ["O", 0.9374, 0.4902, 0.4578], ["O", 0.8442, 0.1452, 0.4957], ["Zr", 0.3124, 0.3022, 0.4418], ["O", 0.0902, 0.1355, 0.6197], ["O", 0.5853, 0.1334, 0.72], ["O", 0.6585, 0.8816, 0.8409], ["O", 0.5974, 0.8767, 0.6992], ["O", 0.0124, 0.6434, 0.3649], ["O", 0.305, 0.8064, 0.6632], ["O", 0.9275, 0.8602, 0.3175], ["O", 0.7708, 0.8779, 0.5058], ["O", 0.533, 0.5687, 0.5704], ["O", 0.9201, 0.5872, 0.737], ["O", 0.0976, 0.4159, 0.5365], ["O", 0.8368, 0.1668, 0.6027], ["O", 0.4028, 0.9326, 0.8864], ["Al", 0.0883, 0.6377, 0.4297], ["Zr", 0.3941, 0.1549, 0.7259], ["Zr", 0.7388, 0.7597, 0.841], ["O", 0.3806, 0.3383, 0.6178], ["O", 0.6099, 0.9598, 0.2799], ["Zr", 0.6764, 0.1744, 0.5495], ["O", 0.0977, 0.2469, 0.4235], ["O", 0.9765, 0.8538, 0.4228], ["O", 0.5938, 0.7096, 0.2422], ["O", 0.5647, 0.0475, 0.6148], ["Zr", 0.1095, 0.7563, 0.7011], ["Zr", 0.8377, 0.6889, 0.3706], ["H", 0.1789, 0.8311, 0.2931], ["H", 0.0233, 0.485, 0.2441], ["H", 0.9526, 0.0008, 0.2331], ["H", 0.5616, 0.7333, 0.2086], ["H", 0.1491, 0.7876, 0.8851], ["H", 0.4237, 0.0036, 0.9143], ["H", 0.7552, 0.1549, 0.8485], ["H", 0.0122, 0.8552, 0.8615]]}, "structure_after_r2scan": {"lattice_angstrom": [[10.97, 0.0, 0.0], [-5.485, 9.5, 0.0], [0.0, 0.0, 24.0]], "sites_fractional": [["W", 0.0774, 0.664, 0.067], ["S", 0.7448, 0.3304, 0.0017], ["S", 0.7449, 0.3311, 0.1326], ["W", 0.2446, 0.9974, 0.0674], ["S", 0.9108, 0.6635, 0.0011], ["S", 0.9108, 0.6644, 0.1322], ["W", 0.0779, 0.1644, 0.067], ["S", 0.7452, 0.8316, 0.0008], ["S", 0.7449, 0.8307, 0.1308], ["W", 0.2446, 0.497, 0.0669], ["S", 0.912, 0.1649, 0.0012], ["S", 0.9112, 0.1645, 0.1323], ["W", 0.4111, 0.831, 0.0666], ["S", 0.078, 0.4975, 0.0016], ["S", 0.078, 0.4974, 0.1325], ["W", 0.4106, 0.3298, 0.0674], ["S", 0.0789, 0.9982, 0.0015], ["S", 0.0773, 0.9972, 0.1322], ["W", 0.5781, 0.6643, 0.066], ["S", 0.2449, 0.3306, 0.0016], ["S", 0.2442, 0.3305, 0.1327], ["W", 0.7457, 0.9981, 0.0666], ["S", 0.4108, 0.664, 0.001], ["S", 0.4114, 0.6648, 0.1315], ["W", 0.5781, 0.1644, 0.0673], ["S", 0.2434, 0.8307, 0.0018], ["S", 0.2446, 0.8303, 0.1325], ["W", 0.7444, 0.497, 0.0669], ["S", 0.4109, 0.1633, 0.0018], ["S", 0.4114, 0.1638, 0.133], ["W", 0.9114, 0.8309, 0.0663], ["S", 0.5764, 0.4956, 0.0023], ["S", 0.5778, 0.4979, 0.1323], ["W", 0.9112, 0.3307, 0.067], ["S", 0.5789, 0.9984, 0.0019], ["S", 0.5784, 0.997, 0.1323], ["O", 0.2868, 0.8484, 0.2905], ["O", 0.2164, 0.0919, 0.4034], ["Zr", 0.9274, 0.023, 0.5645], ["O", 0.619, 0.3227, 0.5588], ["O", 0.8725, 0.9842, 0.2384], ["Al", 0.5512, 0.4774, 0.8719], ["Al", 0.5817, 0.4316, 0.6022], ["O", 0.9491, 0.8694, 0.8658], ["Zr", 0.7448, 0.551, 0.7378], ["Zr", 0.4198, 0.7346, 0.7237], ["Zr", 0.7355, 0.8664, 0.2941], ["O", 0.0963, 0.1737, 0.3096], ["Zr", 0.2816, 0.1381, 0.5745], ["O", 0.4312, 0.8554, 0.7893], ["Zr", 0.3268, 0.4673, 0.5669], ["O", 0.2406, 0.9284, 0.7456], ["O", 0.5126, 0.1431, 0.3412], ["Zr", 0.7235, 0.072, 0.6805], ["O", 0.1462, 0.7488, 0.4851], ["O", 0.9741, 0.3568, 0.3793], ["O", 0.6734, 0.6715, 0.3395], ["O", 0.2835, 0.2452, 0.7293], ["O", 0.6993, 0.5413, 0.8185], ["O", 0.5804, 0.3434, 0.7472], ["Zr", 0.0112, 0.409, 0.6087], ["O", 0.3429, 0.4521, 0.3734], ["Zr", 0.0094, 0.4386, 0.7611], ["O", 0.4575, 0.7238, 0.3493], ["O", 0.3629, 0.1422, 0.4903], ["Zr", 0.0015, 0.3335, 0.4655], ["O", 0.8163, 0.6216, 0.5497], ["Zr", 0.0307, 0.0152, 0.3626], ["O", 0.3209, 0.9289, 0.5538], ["Zr", 0.1054, 0.2294, 0.6922], ["O", 0.4231, 0.5618, 0.7376], ["O", 0.7805, 0.7516, 0.7445], ["O", 0.6249, 0.6472, 0.8969], ["O", 0.6084, 0.0201, 0.3946], ["O", 0.7329, 0.5916, 0.4464], ["Al", 0.3247, 0.4005, 0.7741], ["O", 0.4998, 0.3897, 0.2903], ["O", 0.0893, 0.9944, 0.5312], ["O", 0.8474, 0.3624, 0.8104], ["Zr", 0.4663, 0.9185, 0.3292], ["O", 0.4352, 0.513, 0.472], ["O", 0.0014, 0.4208, 0.2811], ["Zr", 0.6359, 0.2852, 0.8261], ["O", 0.8697, 0.3742, 0.549], ["O", 0.2575, 0.2842, 0.5242], ["O", 0.8281, 0.9725, 0.3773], ["O", 0.1421, 0.356, 0.7666], ["O", 0.9688, 0.7916, 0.664], ["Al", 0.5704, 0.3255, 0.3375], ["O", 0.4321, 0.1087, 0.8087], ["O", 0.3704, 0.6718, 0.5543], ["O", 0.1905, 0.6298, 0.7419], ["O", 0.1503, 0.8077, 0.8456], ["O", 0.7598, 0.4492, 0.3413], ["O", 0.6693, 0.1197, 0.8559], ["O", 0.354, 0.0731, 0.6452], ["O", 0.345, 0.9229, 0.4254], ["Zr", 0.5074, 0.1282, 0.4281], ["Zr", 0.4633, 0.5437, 0.2975], ["Zr", 0.7773, 0.46, 0.4954], ["O", 0.0189, 0.5942, 0.6267], ["O", 0.508, 0.3192, 0.4082], ["O", 0.5855, 0.343, 0.8926], ["O", 0.1906, 0.4087, 0.637], ["Al", 0.5603, 0.9356, 0.8431], ["Zr", 0.7124, 0.9679, 0.4454], ["O", 0.8137, 0.8863, 0.619], ["Al", 0.9225, 0.4557, 0.3381], ["O", 0.9432, 0.3156, 0.6915], ["O", 0.394, 0.4043, 0.8372], ["O", 0.2706, 0.4714, 0.2705], ["Zr", 0.6445, 0.6669, 0.5018], ["O", 0.6987, 0.2563, 0.4662], ["O", 0.9186, 0.0504, 0.7091], ["Zr", 0.174, 0.94, 0.4665], ["O", 0.2531, 0.6193, 0.4353], ["Al", 0.4003, 0.9506, 0.619], ["O", 0.5658, 0.996, 0.5008], ["Al", 0.4075, 0.6182, 0.4129], ["Al", 0.3148, 0.9195, 0.8154], ["Al", 0.8861, 0.643, 0.617], ["O", 0.544, 0.7651, 0.4556], ["Zr", 0.3628, 0.802, 0.5003], ["Zr", 0.1397, 0.3587, 0.3307], ["Al", 0.862, 0.8716, 0.6881], ["O", 0.7204, 0.5215, 0.6509], ["O", 0.9552, 0.4982, 0.4573], ["O", 0.8597, 0.1375, 0.4961], ["Zr", 0.3232, 0.2979, 0.4426], ["O", 0.1072, 0.1251, 0.6199], ["O", 0.5987, 0.124, 0.7171], ["O", 0.6835, 0.8896, 0.832], ["O", 0.6156, 0.8707, 0.6974], ["O", 0.0229, 0.6341, 0.3623], ["O", 0.3236, 0.8019, 0.6621], ["O", 0.9367, 0.8431, 0.3147], ["O", 0.7875, 0.8738, 0.5055], ["O", 0.5546, 0.5657, 0.5721], ["O", 0.9402, 0.5832, 0.7365], ["O", 0.1213, 0.4202, 0.5349], ["O", 0.8579, 0.1654, 0.6029], ["O", 0.4141, 0.9128, 0.8837], ["Al", 0.1054, 0.6401, 0.4267], ["Zr", 0.4133, 0.1488, 0.7266], ["Zr", 0.7587, 0.7638, 0.8386], ["O", 0.3993, 0.3314, 0.6143], ["O", 0.6213, 0.9563, 0.2805], ["Zr", 0.6968, 0.1701, 0.5484], ["O", 0.119, 0.2663, 0.4246], ["O", 0.9913, 0.8426, 0.4202], ["O", 0.5919, 0.7018, 0.2406], ["O", 0.5853, 0.0401, 0.6127], ["Zr", 0.129, 0.7515, 0.7005], ["Zr", 0.8453, 0.6756, 0.3693], ["H", 0.1874, 0.8132, 0.2898], ["H", 0.0368, 0.4666, 0.2458], ["H", 0.9641, 0.9959, 0.2311], ["H", 0.5507, 0.7272, 0.2103], ["H", 0.1574, 0.7722, 0.8813], ["H", 0.4284, 0.9722, 0.9154], ["H", 0.7686, 0.1518, 0.8542], ["H", 0.0294, 0.8538, 0.86]]}, "definitions": "The barrier for holes is the channel's valence edge less the insulator's, and that for electrons is the insulator's conduction edge less the channel's. By our own rule, the glass's valence edge passes over one filled level for every 20 anions, which in oxides usually puts it 0.2 to 0.7 eV under the highest, and with nitrogen can put it further. Its conduction edge passes over up to as many empty levels that are spread over fewer than ten atoms.", "run_times": ["r²SCAN and HSE06 on the channel in our DFT code, 2 runs (3 to 12 atoms): 22 to 28 s each on 16 vCPUs (AMD EPYC, Intel Xeon).", "melt, quench and vibrations of the glass with PET-MAD, 6 runs (114 atoms): 1,701 to 1,749 s each on 4 vCPUs (AMD EPYC).", "r²SCAN relaxation of the glass in our DFT code, 6 runs (114 atoms): 88 to 669 s each on 16 vCPUs (AMD EPYC).", "levels of the glass in our DFT code, once with HSE06 and twice with dielectric-dependent PBE0, 6 runs (114 atoms): 209 to 320 s each on 16 vCPUs (AMD EPYC).", "melt and quench of the film with PET-MAD, 16 runs (126 atoms): 695 to 2,047 s each on 4 vCPUs (AMD EPYC, Intel Xeon).", "relaxation of the sheet on the film with PET-MAD and D3, 16 runs (162 atoms): 401 to 667 s each on 4 vCPUs (AMD EPYC).", "r²SCAN+rVV10 relaxation of the stack in our DFT code, 16 runs (162 atoms): 51 to 120 s each on 16 vCPUs (AMD EPYC, Intel Xeon)."]}